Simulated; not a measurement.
{"formula": "Zn2TeSe", "space_group": "P-4m2", "property": "band gap's change with temperature", "method": {"name": "the non-adiabatic theory of Allen, Heine and Cardona, with r²SCAN's electrons and harmonic phonons from displaced atoms in a supercell, and a learned potential's thermal expansion", "program": "VASP 6.6.1, with our DFT code for the Born charges, the electronic permittivity and the expansion's effect on the gap; UPET 0.3.1 for the learned potentials; phonopy 4.13.0 to test the phonons; and our own scripts for the force constants, the longest polar waves, Fröhlich's estimate and the expansion", "known_error": "In our tests on tetrahedral group IV, III–V and II–VI semiconductors, 12 slopes near 300 K were typically 12% off measurement, mostly too gentle, and 15 zero-point shifts 40% off (most against the values in Miglio et al., arXiv:2011.12765), mostly too large in size, but other crystals may err far more: in LiH the method missed nearly all of the gap's measured fall from 0 to 300 K."}, "notes": ["Each shift, and each change of the cell, is from the static crystal, whose atoms are at rest. A band edge's shift is positive upward in energy. The edges' wave vectors are the ground state's, and a real or warm crystal may order its valleys otherwise. Excitons, spin–orbit coupling and the phonons' anharmonicity are left out.", "The thermal expansion is by the quasi-harmonic approximation to first order, in the learned potential PET-OMAD, on a structure that the potential relaxed and DFT didn't. Its strains are put on the cell that is given, and DFT gives their effect on the gap.", "Such potentials' expansions are typically 10 to 20% off measurement, and sometimes far more, and they often err on which axis expands more.", "The phonons were calculated in one supercell, of 64 atoms and with one wave vector for its electrons, and interpolated to a mesh of 28×28×20, with a correction for longer polar waves.", "The interpolation has the atoms' dipoles but not their quadrupoles, which overstates the piezoelectric coupling to sound, and can steepen the gap's fall by a few hundredths of a meV/K.", "With Te, spin–orbit coupling can change an edge and its shift.", "The vibrations are calculated without rVV10, in the cell that was relaxed with it.", "Fröhlich's binding, αħω, is what the field of the polar phonons alone would give a carrier at its band edge, and is only for comparison. Its mass is the square of the mean of √m over directions and over the edge's bands, a polar phonon's energy from the edge.", "The gap at 300 K is the ground state's gap without spin–orbit coupling plus the shift, so it has that gap's error.", "The remaining notes are on the crystal's structure and ground state.", "The gap in r²SCAN+rVV10 is typically 20 to 30% too narrow, by our tests.", "With spin–orbit coupling a gap in r²SCAN+rVV10 is usually too narrow, so it needn't be nearer the real one than the gap without."], "caution": "The crystal's structure or ground state is in some doubt; see the notes after the results.", "values": {"slope_at_300_K_meV_per_K": -0.39, "zero_point_shift_meV": -56, "shift_at_300_K_meV": -141, "change_from_0_to_300_K_meV": -85, "band_gap_at_300_K_in_r²SCAN+rVV10_eV": 1.33, "by_vibrations_at_a_fixed_lattice": {"slope_at_300_K_meV_per_K": -0.31, "zero_point_shift_meV": -45, "shift_at_300_K_meV": -115}, "by_thermal_expansion": {"slope_at_300_K_meV_per_K": -0.08, "zero_point_shift_meV": -11, "shift_at_300_K_meV": -26}, "valence_edge_at_a_fixed_lattice": {"at": "Γ", "slope_at_300_K_meV_per_K": 0.15, "zero_point_shift_meV": 25, "shift_at_300_K_meV": 58}, "conduction_edge_at_a_fixed_lattice": {"at": "Γ", "slope_at_300_K_meV_per_K": -0.16, "zero_point_shift_meV": -20, "shift_at_300_K_meV": -57}, "frohlich_coupling": {"hole": 0.58, "electron": 0.31}, "frohlich_binding_meV": {"hole": 16, "electron": 9}, "frohlich_mass_m_e": {"hole": 0.45, "electron": 0.13}, "mean_electronic_permittivity": 7.2, "mean_static_permittivity": 10.0, "mean_polar_phonon_meV": 28, "mean_phonon_meV": 18, "rms_displacement_along_one_axis_pm": {"Zn": {"0 K": 4.9, "300 K": 11.6}, "Se": {"0 K": 4.2, "300 K": 9.8}, "Te": {"0 K": 3.8, "300 K": 9.8}}, "volume_change_in_a_learned_potential_percent": {"0 K": 0.42, "300 K": 0.9}, "axes_change_at_300_K_in_a_learned_potential_percent": {"a": 0.25, "c": 0.39}}, "measured": ["Measured on ZnSe0.5Te0.5 (alloy, F-43m): band gap 2.12 eV.", "Measured on ZnSe0.5Te0.5 (alloy, F-43m): band gap 2.3 eV."], "structure": {"cell": {"a": 4.152, "c": 5.847}, "sites": [["Zn", "2g", 0, 0.5, 0.2686], ["Te", "1a", 0, 0, 0], ["Se", "1c", 0.5, 0.5, 0.5]], "relaxed_in": "r²SCAN+rVV10", "starting_structure": "an ordered model of a disordered alloy, made by putting other elements into a structure from the Materials Project or the Crystallography Open Database and relaxing it with the learned potential PET-OMat"}, "ground_state": {"method": "r²SCAN+rVV10", "program": "our DFT code", "energy_above_hull_meV_per_atom": 25, "band_gap_eV": 1.47, "band_gap_with_spin_orbit_eV": 1.24, "magnetic_order": "none"}, "notes_on_the_results": {"notes": ["A second learned potential, PET-MAD, gives its own expansion, likewise of a structure that it relaxed, which moves the gap by −11 meV at 0 K and −28 meV at 300 K, with a slope of −0.085 meV/K.", "Halving that mesh moves the shifts at 0 and 300 K by 8 and 1 meV, and the slope by 0.03 meV/K.", "In VASP's runs for the vibrations, the gap between the wave vectors of the ground state's edges is 1.51 eV before any shift.", "The remaining notes are on the crystal's structure and ground state.", "Another structure of this formula, one from Alexandria in space group I-42d, lies 11 meV per atom below the crystal."]}, "run_times": {"this_property": ["Our DFT code, r²SCAN single point (4 atoms, 216 k-points): 6 s on 4 vCPUs (AMD EPYC).", "Our DFT code, r²SCAN DFPT permittivity and Born charges with their ground state (4 atoms, 216 k-points, 1,000-point k-mesh for the density and further k-points of its own for the field's response): 64 s on 4 vCPUs (AMD EPYC).", "The learned potential PET-OMAD, relaxation, and quasi-harmonic phonons in supercells (4-atom unit cell): 56 s on 4 vCPUs (AMD EPYC).", "Our DFT code, r²SCAN+rVV10 single point, 7 runs (4 atoms, 392 k-points): 6 to 9 s each on 4 vCPUs (AMD EPYC), summing to 53 s.", "Our DFT code, r²SCAN+rVV10 single point with band energies, 7 runs (4 atoms, 96 k-points, bands at 64 k-points): 6 to 9 s each on 4 vCPUs (AMD EPYC), summing to 50 s.", "The learned potential PET-MAD, relaxation, and quasi-harmonic phonons in supercells (4-atom unit cell): 78 s on 4 vCPUs (AMD EPYC)."]}}